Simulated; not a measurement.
{"formula": "BeSiN2", "space_group": "Pna2_1", "property": "the elastic constants, and the bulk, shear and Young's moduli", "method": {"name": "small strains, starting from the crystal as relaxed in optB88-vdW", "program": "VASP 6.6.1", "run_in": "optB88-vdW", "as_run": ["VASP strained the relaxed crystal, in optB88-vdW."], "in_general": "The cell is strained slightly along each independent direction, its atoms are relaxed, and the elastic constants are read from the stresses, in the ground state's own method and magnetic order. The moduli are Hill's means for a dense polycrystal at 0 K. They say how a perfect crystal gives at first, and nothing of when it yields or breaks. Our DFT code, VASP or ABINIT gives the forces and stresses, and our own scripts fit the constants to them. Outside our DFT code they also relax the atoms, and they correct VASP's stress for its cutoff."}, "notes": ["VASP strained the relaxed crystal, in optB88-vdW."], "values": {"bulk_modulus_in_GPa": 223, "shear_modulus_in_GPa": 178, "Young's_modulus_in_GPa": 422}, "structure": {"cell": {"a": 4.994, "b": 5.766, "c": 4.699}, "sites": [["Be", "4a", 0.083, 0.1253, 0], ["Si", "4a", 0.0855, 0.625, -0.0004], ["N", "4a", 0.0839, 0.1273, 0.3784], ["N", "4a", 0.0797, 0.6228, 0.3746]], "relaxed_in": "optB88-vdW", "starting_structure": "a measured one from the Crystallography Open Database"}, "notes_on_the_results": {"notes": ["Elastic constants in GPa (atoms relaxed under strains of about 1%, x along a and y in the plane of a and b): C₁₁ = 498, C₁₂ = 118, C₁₃ = 73.4, C₂₂ = 467, C₂₃ = 72.5, C₃₃ = 517, C₄₄ = 158, C₅₅ = 151, C₆₆ = 185.", "A polycrystal, by Hill's mean: bulk modulus 223 GPa, shear modulus 178 GPa, Young's modulus 422 GPa, Poisson's ratio 0.18."]}, "run_times": {"this_calculation": ["The learned potential PET-OMat, finite-difference Hessian to precondition DFT's relaxation, 6 runs (16 atoms): 13 to 15 s each on 4 vCPUs (AMD EPYC), summing to 84 s.", "VASP, optB88-vdW relaxation in a fixed cell for the elastic constants, 6 runs (16 atoms, 150 k-points, 3 steps): 73 s to 1.8 min each on 32 vCPUs, summing to 9.2 min.", "Together these used 5.0 vCPU-hours."]}}